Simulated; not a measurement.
{"formula": "NbPtGa", "space_group": "F-43m", "property": "band gap", "method": {"name": "HSE06, without phonons or spin–orbit coupling, but for the values that name the coupling", "program": "dft", "known_error": "In our tests on nine compounds of Pd, Pt or Ir without moments, none an oxide, fluoride or chloride, HSE06 missed the measured gap by 0.3 eV on average, either way."}, "notes": ["The change that spin–orbit coupling makes to the gap is from HSE06 made self-consistent with it."], "values": {"band_gap_eV": 1.07, "gap_type": "direct", "valence_top_at": "X", "conduction_bottom_at": "X", "least_direct_gap_eV": 1.07, "band_gap_with_spin_orbit_eV": 0.92, "least_direct_gap_with_spin_orbit_eV": 0.92}, "structure": {"cell": {"a": 6.027}, "sites": [["Nb", "4a", 0, 0, 0], ["Pt", "4c", 0.25, 0.25, 0.25], ["Ga", "4b", 0.5, 0.5, 0.5]], "relaxed_in": "r²SCAN", "starting_structure": "a calculated one from the Alexandria database"}, "ground_state": {"method": "r²SCAN", "program": "dft", "energy_above_hull_meV_per_atom": 0, "band_gap_eV": 0.72, "band_gap_with_spin_orbit_eV": 0.59, "magnetic_order": "none"}, "run_times": {"this_property": ["HSE06 single point with band energies (3 atoms, 7×7×7 k-mesh, bands at 3 k-points): 10 s on 16 vCPUs (AMD EPYC).", "HSE06 single point (3 atoms, 4×4×4 k-mesh): 5 s on 16 vCPUs (AMD EPYC).", "HSE06+SOC single point (3 atoms, 4×4×4 k-mesh): 14 s on 16 vCPUs (AMD EPYC).", "Together these used 7.7 vCPU-minutes."]}}